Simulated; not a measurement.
{"formula": "NaCrU2O8", "space_group": "Cmmm", "property": "band gap", "method": {"name": "HSE06, without phonons or spin–orbit coupling, but for the values that name the coupling", "program": "dft", "known_error": "In our tests on 44 magnetic insulators of 3d metals, HSE06 missed the measured gap, mostly an edge of absorption, by 0.7 eV on average, and was usually too wide."}, "notes": ["The least direct gap is taken within one spin.", "HSE06's band edges were sought on its k-mesh, at points where the ground state's bands lie at or near their edges, and where its own levels pointed to a narrower gap. So a place that symmetry doesn't fix is usually taken from those bands, and is only rough.", "Excitations within a partly filled d shell can absorb light far below this gap.", "That is with the moments along c, and is only an estimate, since a magnet's band edges may be other states in the two methods.", "Coordinates of k are in the reciprocal axes of the conventional cell.", "The remaining notes are on the crystal's structure and ground state.", "r²SCAN+U can choose the wrong magnetic order, or give one to a crystal that really has none."], "caution": "The crystal's structure or ground state is in some doubt; see the notes after the results.", "structure": {"cell": {"a": 6.563, "b": 6.755, "c": 6.951}, "sites": [["Na", "2a", 0, 0, 0], ["Cr", "2d", 0, 0, 0.5], ["U", "4l", 0, 0.5, 0.2518], ["O", "4i", 0, 0.3209, 0], ["O", "4j", 0, 0.2978, 0.5], ["O", "8o", 0.2031, 0, 0.2822]], "relaxed_in": "r²SCAN+U (U = 1 eV on Cr and 1 eV on uranium)", "starting_structure": "a calculated one from the Alexandria database"}, "values": {"band_gap_eV": 3.04, "gap_type": "indirect, but nearly direct", "valence_top_at": "zone-boundary point k = (0, 1, 0)", "conduction_bottom_at": "near k = (0.5, 0, 0)", "least_direct_gap_eV": 3.06, "least_direct_gap_at": "zone-boundary point k = (0, 1, 0)", "band_gap_with_spin_orbit_eV": 2.77, "sizes_of_the_largest_moments_within_atomic_spheres_μB": {"Cr": 2.49}}, "ground_state": {"method": "r²SCAN+U", "program": "dft", "energy_above_hull_meV_per_atom": 71, "band_gap_eV": 1.79, "band_gap_with_spin_orbit_eV": 1.51, "magnetic_order": "ferromagnetic", "kind_of_order_is_decided_in_this_method": false}, "notes_on_the_results": {"notes": ["Both edges belong to the majority spin.", "The gap with spin–orbit coupling is HSE06's, less the 0.27 eV that the coupling takes from the gap in r²SCAN+U on this structure.", "The remaining notes are on the crystal's structure and ground state.", "The magnetic order is undecided, since the lowest states are too close to rank with confidence.", "The gap depends on the order: in r²SCAN+U and on the same k-points, another state, with opposed spins and no net moment, has a gap that is 0.06 eV wider."]}, "run_times": {"this_property": ["HSE06 single point with band energies (12 atoms, 63 k-points, bands at 8 k-points, spin-polarised): 2.9 min on 16 vCPUs (Intel Xeon)."]}}